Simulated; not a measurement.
{"material": "amorphous Hf₆₂Al₂₂Si₈Zr₈ oxide", "nominal_atomic_percent": {"Al": 7.61, "Hf": 21.45, "O": 65.4, "Si": 2.77, "Zr": 2.77}, "how_its_cells_were_made": "The learned potential PET-MAD-S 1.6 cooled 6 melts of about 101 atoms (starting temperature 4000 to 4400 K) at 89 to 97 K/ps, with its pressure corrected to DFT's, to 45% of their starting temperature, and then to 300 K in a few ps. VASP, in r²SCAN+rVV10 without spin, then relaxed each glass's atoms and volume at 0 K. Springs kept the hot anions from pairing. So fast a quench leaves more disorder than a real glass has, and the composition may really crystallise or unmix.", "cell": "Number 5 of 6. One cell's values scatter about the glass's.", "atoms_in_the_cell": {"Al": 6, "Hf": 21, "O": 63, "Si": 3, "Zr": 3}, "structure": {"method": "A learned potential's quench, last relaxed in r²SCAN+rVV10 by our DFT code.", "cubic_cell_side_angstrom": 10.518, "positions_angstrom": {"Al": [[4.45, 8.77, 6.05], [3.37, 3.55, 0.52], [7.76, 6.23, 9.44], [7.83, 9.39, 9.63], [1.91, 1.15, 1.86], [7.31, 8.94, 1.93]], "Hf": [[4.63, 10.26, 3.57], [0.92, 3.81, 2.67], [10.25, 2.39, 5.14], [5.82, 3.07, 4.79], [8.43, 3.23, 7.75], [8.79, 5.2, 4.95], [1.74, 2.18, 8.53], [6.31, 7.2, 4.47], [7.96, 2.44, 1.85], [5.93, 3.69, 9.6], [4.95, 7.89, 0.16], [4.94, 0.47, 0.41], [0.02, 10.41, 10.45], [2.42, 8.75, 8.66], [3.37, 6.52, 3.41], [1.35, 7.71, 1.48], [1.11, 8.07, 5.39], [6.47, 5.35, 1.8], [9.87, 10.41, 3.09], [10.18, 10.51, 7.14], [8.98, 7.55, 7.1]], "O": [[2.5, 2.88, 1.88], [3.59, 9.57, 10.19], [8.4, 6.19, 0.56], [4.69, 4.59, 8.32], [6.69, 3.56, 3.05], [5.16, 5.67, 3.67], [5.07, 7.07, 6.23], [4.28, 8.25, 4.09], [7.36, 3.89, 0.62], [4.72, 4.55, 0.99], [3.75, 0.22, 5.35], [1.44, 3.6, 4.68], [7.4, 4.76, 8.53], [8.44, 9.44, 6.48], [8.8, 1.48, 6.5], [3.41, 7.38, 1.45], [3.98, 3.59, 5.34], [7.31, 3.86, 5.8], [6.06, 9.27, 5.14], [0.62, 6.14, 0.13], [4.09, 7.47, 8.92], [9.45, 1.06, 1.39], [1.93, 5.47, 2.51], [0.27, 8.55, 7.31], [9.11, 10.42, 8.96], [8.58, 9.19, 0.72], [4.63, 9.85, 7.49], [1.41, 1.32, 0.13], [10.18, 6.68, 5.51], [10.18, 6.92, 2.27], [9.99, 4.23, 1.32], [6.11, 6.27, 10.26], [5.86, 1.46, 6.32], [9.5, 6.05, 8.42], [5.66, 9.69, 1.93], [9.79, 3.98, 6.29], [2.15, 3.86, 9.79], [0.76, 1.57, 3.24], [1.21, 0.09, 8.56], [7.81, 7.88, 8.74], [10.29, 3.14, 8.7], [3.53, 0.5, 2.08], [7.0, 2.27, 8.75], [6.14, 9.5, 10.01], [0.89, 9.82, 1.85], [9.6, 3.8, 3.71], [1.01, 8.62, 10.17], [0.16, 9.87, 4.98], [3.48, 1.71, 7.67], [2.1, 4.17, 7.22], [6.66, 1.34, 1.02], [4.37, 2.28, 10.25], [0.85, 1.62, 6.64], [8.11, 9.4, 3.46], [8.73, 1.36, 3.99], [2.74, 8.41, 6.53], [1.78, 7.94, 3.55], [7.7, 5.98, 3.47], [2.7, 5.85, 5.35], [6.0, 1.18, 3.89], [6.34, 7.45, 2.03], [7.63, 6.68, 5.92], [1.92, 6.65, 8.24]], "Si": [[9.85, 5.84, 1.11], [2.53, 4.22, 5.66], [4.41, 0.78, 6.78]], "Zr": [[7.42, 0.27, 5.3], [3.81, 6.05, 7.48], [0.76, 5.14, 8.82]]}}, "density": {"method": "The volume that VASP's r²SCAN+rVV10 gave after the learned potential's quench.", "known_error": "It was 4% from the measured density (root mean square) in 45 oxide glasses and dense films.", "g_per_cm3": 7.53}, "thermal_conductivity": {"method": "Calculated by the harmonic theory of Allen and Feldman, in r²SCAN+rVV10 without spin, by our plane-wave PAW DFT code. That relaxed the cell's atoms again at its volume, to 0.003 eV/Å, and found its force constants by perturbation theory, at 500 eV and Γ. They were interpolated to 4×4×4 wavevectors, with the long-ranged forces of the Born charges. A mode's diffusivity sums its couplings to the others by the heat flux, and we gave that sum's delta function a Gaussian's standard deviation of 1.3 meV, which is four spacings of the lower half of the modes. The modes have Bose–Einstein statistics, and the structure is frozen at every temperature. Anharmonicity, the long free paths of sound waves, any electrons' heat and a film's interfaces are left out.", "known_error": "It usually reads low, and it failed its check on films. For about 55 bulk oxide glasses at room temperature, it gave a median 0.8 of the measured value, and 0.65 to 1.1 for eight in ten. About a quarter of those were measured as diffusivities, which we multiplied by our own heat capacities. For 19 oxide and nitride films the median was 0.8 too, but that range was 0.5 to 1.6, and it predicted the changes between one laboratory's films no better than assuming none. In–Zn and In–Ga–Zn oxides read 0.45 to 0.75, and no oxide of Hf or Zr could be checked. Other temperatures are nearly unchecked, and the cold values can be much lower still, as Si₃N₄'s was at 100 K.", "at_300_k_w_per_m_k": 0.808, "along_x_y_and_z_at_300_k_w_per_m_k": [0.806, 0.846, 0.772], "by_temperature_w_per_m_k": {"100 K": 0.384, "150 K": 0.536, "200 K": 0.655, "250 K": 0.744, "300 K": 0.808, "400 K": 0.891, "500 K": 0.937, "600 K": 0.966}}, "dielectric_response": {"method": "Perturbation theory in r²SCAN+rVV10 by our DFT code, on a shifted 2×2×2 mesh, with the ions' part from the harmonic modes at Γ. One soft mode can dominate that part in a cell.", "known_error": "These weren't themselves checked against measurements. In 356 oxide cells both constants were a median 2% above those of a method in VASP, whose static constant erred by about 25% against measured oxides. That one was 1.6 to 1.8 times too high for five of nine films with much La or Zr, and only 0.4 to 0.6 of the four highest measured constants, those of Nb₂O₅, SrTa₂O₆, LaLuO₃ and a bismuth borate.", "electronic_dielectric_constant": 3.99, "static_dielectric_constant": 17.8, "mean_born_charges_e": {"Al": 3.01, "Hf": 4.92, "O": -2.33, "Si": 3.46, "Zr": 5.04}}, "run_times": ["r²SCAN+rVV10 relaxation, perturbation theory with a field and Allen–Feldman sums in our DFT code (96 atoms): 613 s on 16 vCPUs (AMD EPYC)."]}